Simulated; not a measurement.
{"formula": "TaFeCoZn", "space_group": "F-43m", "property": "magnetic ordering temperature, exchange couplings and magnons", "method": {"name": "r²SCAN linear response, with a classical Monte Carlo", "program": "The DFT code and UppASD 6.0.2"}, "notes": ["The spins are turned slightly, with all the electrons free to relax, and the energy is mapped on E = −Σ J e·e over pairs of unit vectors, so a positive J favours parallel spins.", "The Curie–Weiss temperature is much rougher than an ordering temperature, and can have the wrong sign where couplings compete.", "A coupling's neighbours are the number of such pairs that an atom of its first site has, on average.", "The values leave out spin–orbit coupling.", "The remaining notes are on the crystal's structure and ground state.", "r²SCAN puts the magnetic metals Cr, Fe and Co too low in energy beside many of their compounds, so one that has been made can seem unstable, most of all where that element is among its competing phases.", "r²SCAN can give a metal moments that are too large, or that the real one lacks, and can choose the wrong order."], "caution": "Some of these results are doubtful; see the notes after them.", "values": {"neel_temperature_K": 549, "mean_field_temperature_K": 731, "curie_weiss_temperature_K": -524, "model_keeps_the_order": true, "magnon_bandwidth_meV": 686, "fastest_magnon_speed_km_per_s": 140, "mean_spins_with_what_they_induce_μB": {"Fe": 1.48, "Co": 0.98}, "chief_couplings": [{"pair": "Fe–Co", "distance_Å": 2.97, "neighbours": 4, "spins": "parallel", "J_meV": 23.9}, {"pair": "Fe–Co", "distance_Å": 2.97, "neighbours": 2, "spins": "opposed", "J_meV": -3.9}, {"pair": "Fe–Co", "distance_Å": 5.14, "neighbours": 4, "spins": "opposed", "J_meV": -20.2}, {"pair": "Fe–Co", "distance_Å": 5.14, "neighbours": 4, "spins": "opposed", "J_meV": -5.8}, {"pair": "Fe–Fe", "distance_Å": 4.2, "neighbours": 8, "spins": "opposed", "J_meV": -16.0}, {"pair": "Fe–Fe", "distance_Å": 4.2, "neighbours": 4, "spins": "parallel", "J_meV": -7.8}, {"pair": "Fe–Fe", "distance_Å": 5.93, "neighbours": 4, "spins": "parallel", "J_meV": 5.7}, {"pair": "Fe–Fe", "distance_Å": 5.93, "neighbours": 2, "spins": "parallel", "J_meV": -3.2}, {"pair": "Co–Co", "distance_Å": 4.2, "neighbours": 12, "spins": "67% opposed", "J_meV": -11.1}, {"pair": "Co–Co", "distance_Å": 5.93, "neighbours": 4, "spins": "parallel", "J_meV": 4.0}, {"pair": "Co–Co", "distance_Å": 5.93, "neighbours": 2, "spins": "parallel", "J_meV": -2.0}]}, "structure": {"cell": {"a": 5.935}, "sites": [["Ta", "4a", 0, 0, 0], ["Fe", "4c", 0.25, 0.25, 0.25], ["Co", "4d", 0.75, 0.75, 0.75], ["Zn", "4b", 0.5, 0.5, 0.5]], "relaxed_in": "r²SCAN", "starting_structure": "a calculated one from the Open Quantum Materials Database"}, "ground_state": {"method": "r²SCAN", "program": "dft", "energy_above_hull_meV_per_atom": 102, "magnetic_order": "antiferromagnetic"}, "notes_on_the_results": {"notes": ["In this calculation it is a metal.", "All of one atom's couplings add up to: Fe +301, Co +260 meV. In such a sum each counts as positive where it favours this order. The model fades them out between 12 and 24 Å, and each sum is of the faded ones, though the chief couplings are given whole. Pairs that the crystal's symmetry relates have different couplings in this order, which no Heisenberg model on a rigid lattice would give. One cause may be that the order strains the cell, so that the pairs' lengths differ from those listed by up to 0.12 Å. The couplings are therefore averaged for all but the magnons, and then add up to: Fe +193, Co +185 meV. In the model, parallel spins lie 162 meV per spin above this order, with the structure held.", "In the model this order is stable against every small turn, so no spiral, canting or other order lies lower.", "Pairs with the small moments of Co carry 74% of the couplings. Such moments change their size as they turn, which the model leaves out, so the temperatures are rough. Couplings that oppose this order cancel 37% of those that favour it. The Monte Carlo's figure is sensitive to errors in that share.", "The magnons are from linear spin-wave theory without anisotropy. The higher magnons would be broadened by the electrons' spin flips.", "The response is on a k-mesh of 432 points, with a smearing of 0.1 eV.", "A metal's distant couplings converge slowly. In our test on 142 metals of up to 16 atoms, by the force theorem, a k-mesh 1.5 times as fine, with the couplings faded out by 36 Å, changed the mean-field temperature by a median 1%. It changed those stiffnesses and magnon speeds that we would give as values by a median 3%, and one in ten by over 14%, and it reversed the order's stability against small turns in 9 of the metals.", "The remaining notes are on the crystal's structure and ground state.", "In its magnetic order, a distortion strains the crystal by up to 2.0%, which is averaged out in the structure that is given."]}, "run_times": {"this_property": ["r²SCAN single point (16 atoms, 75 k-points, spin-polarised, light settings): 15 s on 4 vCPUs (AMD EPYC).", "r²SCAN single point with exchange couplings (16 atoms, 432 k-points, spin-polarised): 9.8 min on 16 vCPUs (Intel Xeon).", "UppASD, classical Heisenberg Monte Carlo temperature scan with the model's ground state and spin waves (8 spins and 8,784 couplings per cell, supercells of some thousands of spins): 8.7 min on 4 vCPUs (AMD EPYC).", "Together these used 3.2 vCPU-hours."]}}